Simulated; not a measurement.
{"material": "amorphous SiO₂/largely crystalline HfO₂ with an oxide layer of 75% In and 25% Lu", "family": "dipole layers between amorphous silica and largely crystalline hafnia", "design": {"dopant": "In", "codopant": "Lu", "share": 25}, "added_cations_1e14_per_cm2": {"In": 5.44, "Lu": 1.81}, "method": "Learned potentials made this structure. NEP89 quenched the two films, and PET-MAD relaxed them, and then, with every mass set to 25 u, melted the middle of the stack at 5000 K, held it at 3200 K for 4.5 ps, cooled it to 1400 K in 9 ps and then to 100 K, and relaxed it. r²SCAN at 500 eV (PAW, Γ point, dipole correction) then relaxed it for up to 12 steps, towards 0.12 eV/Å. Atoms tagged 0 stayed where the potentials put them, and those tagged 2 moved as one body. The undoped stacks' and crystalline oxides' values were calculated beforehand in the DFT code, with the same PAW files. A threshold shift is the vacuum step of a blank, which is the same stack with a layer of HfO₂, less this stack's.", "check_against_measurements": "This method missed its check: for six elements, differences between mean shifts were 0.32 V off, where 0.25 was allowed and predicting no change gives 0.44. That supports a large change's direction, and not its size. The other quantities are unchecked. No measured shift was compared for In. No measured shift was compared for Lu.", "limits": "There is no silicon channel, gate metal or fixed charge, and the layer was put at the interface by hand. The potentials have no explicit long-range electrostatics. PET-MAD's energies favour large dipoles more than r²SCAN's do, so it probably exaggerates differences between layers. The slab's free faces can set its gap. The melt's height is fixed by an assumed volume for each oxide, which the added thickness mostly repeats.", "note": "This is one small glass. Its step scatters from glass to glass by 0.6 to 1.2 V, depending on the layer, so only the mean of many is a prediction. A state's shares are as the DFT code divides it among the atoms, and another division would give other shares.", "zero_of_the_shifts": "The blank only adds HfO₂ to HfO₂, which should shift nothing, yet its vacuum step lies 0.26 ± 0.05 V from that of the stack with no layer, for an unknown cause. So the zero of these shifts is unsure by about that much, and those from the blank were mostly more negative than the measured ones. This layer's mean shift is negative from the blank and positive from the stack with no layer, so the calculation doesn't show which way it moves a threshold.", "threshold_shift_of_all_cells_V": {"mean": -0.205, "standard_error": 0.072, "cells": 127, "mean_from_the_stack_with_no_layer": 0.057}, "r2SCAN": {"vacuum_step_hafnia_less_silica_eV": -1.481, "slab_gap_eV": 3.308, "highest_filled_state_shares": {"Si": 0.03, "O": 0.96, "Hf": 0.0, "In": 0.01, "Lu": 0.0}, "lowest_empty_state_shares": {"Si": 0.03, "O": 0.57, "Hf": 0.04, "In": 0.34, "Lu": 0.02}, "threshold_shift_V": 0.214, "largest_force_left_eV_per_angstrom": 0.036, "dopants": {"In": {"effective_coordination_number": 4.21, "oxygen_bond_angstrom": 2.095, "share_of_its_oxygens_on_Si": 0.5, "share_of_its_oxygens_on_Hf": 0.41}, "Lu": {"effective_coordination_number": 4.81, "oxygen_bond_angstrom": 2.158, "share_of_its_oxygens_on_Si": 0.5, "share_of_its_oxygens_on_Hf": 0.38}}, "Si_O_Si_bridges": 39, "oxygens_on_one_Si": 18, "O_O_bonds": 0}, "structure_from_the_learned_potentials": {"cell_angstrom": [10.5, 10.5, 29.0], "elements": "Si O Si O O O O O O Si O O Si O O O Si O O O Si O O O Si O O O O O Si O Si Si Si Si Si Si O O O O O Si Si O O O Si O O Si O Si Si O O Si O Si O O O O Si O O O O O Si O O O O Hf O O O O Hf O O Hf O Hf Hf O O O O O Hf O Hf O Hf O Hf Hf Hf O Hf O Hf O Hf O Hf O O Hf O O Hf O Hf O O O O O O Hf Hf Hf Hf O O O O Hf O O O O O O O O O Hf O O In O O In O O O In In In O Lu O In O Lu O O O O", "tags": "11010110011110111000000011111010111100011100100100101001100110111001000112222112122212121111211211121212221122211211221112111221122222221111221211111111111111111111", "positions_angstrom": [[9.158, 5.251, 11.709], [9.354, 5.781, 13.256], [9.562, 9.841, 6.504], [5.61, 8.995, 12.379], [8.583, 8.67, 5.895], [9.756, 3.695, 11.867], [0.079, 1.21, 11.304], [3.155, 3.699, 8.059], [9.185, 4.072, 5.799], [3.734, 5.748, 11.45], [2.707, 1.821, 11.799], [1.858, 0.113, 9.839], [7.95, 8.274, 9.68], [2.905, 9.26, 7.791], [3.173, 9.708, 12.858], [6.043, 3.234, 10.17], [2.552, 9.216, 9.396], [1.441, 1.63, 7.494], [7.373, 2.01, 5.978], [2.531, 6.176, 7.508], [7.741, 3.559, 6.43], [5.068, 5.57, 7.788], [2.299, 7.861, 5.568], [6.284, 1.317, 8.25], [1.626, 1.45, 10.714], [1.387, 2.777, 9.786], [0.051, 5.932, 11.066], [2.668, 4.874, 12.258], [6.459, 6.75, 13.614], [8.574, 0.166, 7.52], [6.823, 7.931, 12.592], [7.752, 3.458, 8.085], [4.056, 8.786, 11.911], [7.071, 2.472, 9.175], [6.457, 4.245, 11.396], [9.258, 2.174, 11.481], [7.122, 0.737, 6.993], [2.515, 6.272, 5.891], [0.587, 4.054, 7.514], [0.981, 3.13, 13.886], [0.261, 1.008, 15.077], [3.41, 5.672, 9.872], [2.121, 0.061, 5.59], [1.067, 1.28, 5.925], [4.012, 3.078, 19.295], [4.037, 5.784, 5.414], [10.129, 0.573, 5.591], [1.552, 7.954, 9.743], [3.575, 5.255, 8.343], [0.416, 9.106, 7.015], [7.804, 5.081, 10.897], [7.108, 8.424, 6.594], [0.085, 8.436, 11.874], [5.492, 5.781, 6.228], [1.964, 9.177, 6.465], [8.118, 9.791, 10.181], [3.896, 9.079, 10.298], [1.657, 3.068, 8.23], [7.347, 8.009, 8.154], [1.265, 2.286, 15.234], [5.23, 5.22, 11.63], [6.373, 9.893, 6.435], [3.634, 7.228, 12.078], [7.265, 7.554, 11.035], [0.203, 7.549, 10.542], [0.985, 2.749, 5.216], [1.237, 5.369, 5.343], [8.338, 2.124, 10.166], [6.233, 7.219, 5.962], [6.572, 4.59, 5.902], [0.334, 4.105, 5.913], [9.304, 9.153, 18.039], [7.622, 7.358, 16.197], [2.297, 8.161, 21.963], [0.534, 3.228, 23.778], [4.046, 7.048, 22.25], [5.792, 5.641, 21.764], [0.633, 6.705, 20.112], [7.552, 9.407, 19.81], [7.55, 0.421, 23.715], [5.848, 0.064, 19.5], [4.042, 3.232, 23.777], [0.541, 0.419, 23.721], [4.04, 1.797, 22.252], [1.224, 5.951, 14.698], [0.546, 7.045, 22.257], [7.538, 2.62, 18.196], [7.538, 3.231, 23.774], [5.957, 1.226, 17.896], [0.139, 8.236, 16.059], [2.598, 3.391, 18.573], [7.407, 4.16, 19.67], [9.288, 4.38, 23.352], [9.295, 6.567, 18.226], [5.791, 5.358, 19.683], [2.284, 0.384, 21.767], [9.229, 0.055, 19.667], [0.53, 4.178, 19.854], [0.468, 7.795, 18.375], [2.288, 4.38, 23.352], [2.108, 10.431, 19.577], [5.79, 2.912, 21.957], [2.209, 5.282, 19.725], [4.039, 5.672, 23.718], [0.536, 1.794, 22.25], [4.052, 8.48, 23.778], [7.566, 7.856, 18.297], [4.505, 4.76, 15.688], [5.791, 4.382, 23.346], [7.546, 8.48, 23.776], [5.797, 8.164, 21.955], [4.118, 7.999, 18.289], [1.988, 6.217, 17.934], [9.289, 5.64, 21.771], [0.492, 2.673, 18.367], [0.521, 1.452, 20.131], [9.299, 9.633, 23.348], [9.3, 8.162, 21.963], [7.56, 1.477, 20.038], [5.393, 1.576, 14.398], [4.057, 7.486, 16.283], [0.551, 8.477, 23.784], [7.483, 6.701, 20.079], [0.95, 4.884, 13.141], [9.218, 5.19, 19.645], [7.541, 1.796, 22.246], [5.799, 9.63, 23.347], [4.035, 4.298, 20.366], [6.904, 3.546, 12.752], [5.794, 0.388, 21.764], [7.537, 5.673, 23.724], [7.546, 7.048, 22.251], [4.043, 0.421, 23.72], [2.287, 2.908, 21.966], [9.295, 0.387, 21.76], [2.282, 5.636, 21.768], [1.47, 0.817, 17.87], [2.229, 8.828, 18.14], [4.072, 1.632, 20.002], [3.987, 6.772, 19.955], [0.54, 5.669, 23.728], [2.298, 9.63, 23.352], [4.02, 9.622, 19.688], [9.288, 2.915, 21.958], [5.803, 6.49, 15.599], [5.874, 6.463, 18.032], [7.071, 2.969, 16.202], [9.19, 9.9, 11.928], [9.44, 7.61, 9.536], [0.958, 3.224, 16.499], [5.844, 9.009, 18.057], [3.626, 1.08, 13.444], [0.052, 10.267, 16.616], [2.744, 5.876, 15.992], [9.26, 1.284, 17.989], [4.87, 2.678, 16.225], [8.128, 8.696, 13.334], [9.177, 7.412, 14.782], [9.27, 3.776, 18.149], [7.312, 2.226, 14.205], [0.452, 9.334, 19.881], [2.871, 1.888, 15.248], [8.573, 1.297, 12.689], [5.257, 3.592, 18.362]]}, "structure_after_r2SCAN": {"cell_angstrom": [10.5, 10.5, 29.0], "elements": "Si O Si O O O O O O Si O O Si O O O Si O O O Si O O O Si O O O O O Si O Si Si Si Si Si Si O O O O O Si Si O O O Si O O Si O Si Si O O Si O Si O O O O Si O O O O O Si O O O O Hf O O O O Hf O O Hf O Hf Hf O O O O O Hf O Hf O Hf O Hf Hf Hf O Hf O Hf O Hf O Hf O O Hf O O Hf O Hf O O O O O O Hf Hf Hf Hf O O O O Hf O O O O O O O O O Hf O O In O O In O O O In In In O Lu O In O Lu O O O O", "tags": "11010110011110111000000011111010111100011100100100101001100110111001000112222112122212121111211211121212221122211211221112111221122222221111221211111111111111111111", "positions_angstrom": [[9.099, 5.129, 11.512], [9.238, 5.588, 13.062], [9.562, 9.841, 6.504], [5.449, 8.885, 12.398], [8.583, 8.67, 5.895], [9.685, 3.571, 11.668], [0.067, 1.105, 11.233], [3.155, 3.699, 8.059], [9.185, 4.072, 5.799], [3.67, 5.599, 11.442], [2.781, 1.671, 11.592], [1.759, -0.001, 9.757], [7.942, 8.246, 9.666], [2.905, 9.26, 7.791], [2.938, 9.471, 12.82], [5.989, 3.185, 10.112], [2.493, 9.117, 9.366], [1.441, 1.63, 7.494], [7.373, 2.01, 5.978], [2.531, 6.176, 7.508], [7.741, 3.559, 6.43], [5.068, 5.57, 7.788], [2.299, 7.861, 5.568], [6.284, 1.317, 8.25], [1.594, 1.352, 10.608], [1.341, 2.735, 9.766], [0.035, 5.764, 10.921], [2.627, 4.658, 12.2], [6.459, 6.608, 13.431], [8.574, 0.166, 7.52], [6.724, 7.876, 12.476], [7.752, 3.458, 8.085], [3.91, 8.607, 11.907], [7.051, 2.458, 9.142], [6.421, 4.197, 11.317], [9.221, 2.028, 11.375], [7.122, 0.737, 6.993], [2.515, 6.272, 5.891], [0.587, 4.054, 7.514], [0.869, 2.725, 13.542], [0.142, 0.495, 14.641], [3.369, 5.644, 9.867], [2.121, 0.061, 5.59], [1.067, 1.28, 5.925], [3.637, 2.68, 18.956], [4.037, 5.784, 5.414], [10.129, 0.573, 5.591], [1.492, 7.847, 9.648], [3.575, 5.255, 8.343], [0.416, 9.106, 7.015], [7.724, 5.043, 10.73], [7.108, 8.424, 6.594], [0.089, 8.227, 11.846], [5.492, 5.781, 6.228], [1.964, 9.177, 6.465], [8.235, 9.722, 10.213], [3.804, 8.93, 10.302], [1.657, 3.068, 8.23], [7.347, 8.009, 8.154], [1.032, 1.852, 14.891], [5.172, 5.113, 11.62], [6.373, 9.893, 6.435], [3.537, 7.049, 12.118], [7.095, 7.542, 10.91], [0.177, 7.401, 10.474], [0.985, 2.749, 5.216], [1.237, 5.369, 5.343], [8.296, 2.007, 10.081], [6.233, 7.219, 5.962], [6.572, 4.59, 5.902], [0.334, 4.105, 5.913], [8.966, 8.784, 17.666], [7.34, 7.024, 15.945], [1.927, 7.713, 21.609], [0.164, 2.779, 23.424], [3.676, 6.599, 21.896], [5.422, 5.192, 21.41], [0.271, 6.27, 19.758], [7.221, 9.007, 19.477], [7.18, -0.028, 23.361], [5.518, -0.329, 19.142], [3.672, 2.783, 23.423], [0.171, -0.03, 23.367], [3.67, 1.348, 21.898], [0.94, 5.51, 14.53], [0.176, 6.596, 21.903], [7.242, 2.244, 17.916], [7.168, 2.782, 23.42], [5.639, 0.867, 17.552], [-0.097, 7.813, 15.799], [2.256, 3.004, 18.174], [7.072, 3.764, 19.348], [8.919, 3.932, 22.998], [8.956, 6.184, 17.897], [5.436, 4.949, 19.339], [1.915, -0.064, 21.413], [8.905, -0.356, 19.309], [0.2, 3.752, 19.519], [0.141, 7.391, 18.005], [1.918, 3.931, 22.998], [1.775, 10.004, 19.241], [5.42, 2.464, 21.603], [1.855, 4.876, 19.379], [3.669, 5.223, 23.364], [0.166, 1.346, 21.896], [3.683, 8.031, 23.424], [7.24, 7.48, 17.99], [4.282, 4.446, 15.358], [5.421, 3.933, 22.992], [7.176, 8.032, 23.422], [5.427, 7.716, 21.601], [3.803, 7.621, 17.965], [1.679, 5.835, 17.602], [8.919, 5.192, 21.417], [0.15, 2.269, 18.028], [0.159, 1.018, 19.776], [8.929, 9.184, 22.994], [8.93, 7.714, 21.609], [7.213, 1.056, 19.704], [5.256, 1.369, 14.138], [3.783, 7.174, 15.938], [0.181, 8.028, 23.43], [7.125, 6.284, 19.742], [0.839, 4.54, 12.909], [8.896, 4.802, 19.306], [7.172, 1.348, 21.892], [5.429, 9.181, 22.993], [3.655, 3.872, 20.048], [6.934, 3.485, 12.642], [5.424, -0.061, 21.41], [7.167, 5.224, 23.37], [7.176, 6.599, 21.897], [3.673, -0.028, 23.366], [1.917, 2.46, 21.612], [8.925, -0.062, 21.406], [1.913, 5.188, 21.414], [1.162, 0.421, 17.537], [1.912, 8.439, 17.804], [3.685, 1.221, 19.633], [3.643, 6.353, 19.611], [0.17, 5.221, 23.375], [1.928, 9.181, 22.998], [3.697, 9.21, 19.359], [8.918, 2.466, 21.604], [5.547, 6.182, 15.29], [5.524, 6.093, 17.704], [6.799, 2.743, 15.985], [9.304, 9.779, 11.981], [9.375, 7.469, 9.527], [0.488, 2.72, 16.118], [5.518, 8.646, 17.712], [3.503, 0.836, 13.262], [-0.165, 9.855, 16.269], [2.526, 5.541, 15.702], [8.93, 0.904, 17.644], [4.614, 2.372, 15.96], [8.037, 8.605, 13.228], [8.891, 7.066, 14.553], [8.952, 3.4, 17.827], [7.171, 2.043, 14.026], [0.107, 8.908, 19.519], [2.654, 1.568, 15.054], [8.545, 1.18, 12.592], [4.898, 3.223, 18.059]]}, "run_times": ["melt and quench of 2 cells with the learned potential PET-MAD, 64 runs (164 atoms): 2,206 to 5,253 s each on 4 vCPUs (AMD EPYC, Intel Xeon).", "r²SCAN relaxation, 128 runs (164 atoms): 121 to 874 s each on 16 vCPUs (AMD EPYC, Intel Xeon).", "HSE06 single point, 4 runs (164 atoms): 380 to 559 s each on 16 vCPUs (AMD EPYC)."]}